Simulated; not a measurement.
{"formula": "Y6Au5Sn", "space_group": "Cmmm", "property": "electric field gradients and quadrupole couplings", "method": {"name": "r²SCAN", "program": "dft", "known_error": "In our tests on 74 crystals, 83 quadrupole couplings of various elements lay typically 10% from the measured ones, and within 25% four times in five, though small ones can be far off."}, "notes": ["Spin–orbit coupling is left out, which can move the gradients at and beside Au and Sn. In our tests it moved some heavy elements' by next to nothing, and Bi's in Bi₂Se₃ by over half."], "caution": "Some of these results are doubtful; see the notes after them.", "values": {"sites": null}, "structure": {"cell": {"a": 5.1, "b": 15.34, "c": 7.268}, "sites": [["Y", "4k", 0, 0, 0.2412], ["Y", "8n", 0, 0.3295, 0.2457], ["Au", "2b", 0.5, 0, 0], ["Au", "4i", 0, 0.1659, 0], ["Au", "4j", 0, 0.1636, 0.5], ["Sn", "2c", 0.5, 0, 0.5]], "relaxed_in": "r²SCAN", "starting_structure": "a calculated one from the Alexandria database"}, "ground_state": {"method": "r²SCAN", "program": "dft", "energy_above_hull_meV_per_atom": 65, "magnetic_order": "none"}, "notes_on_the_results": {"notes": ["The gradients are for atoms at rest. Vzz is the tensor's principal value of largest size, in 10²¹ V/m², and η its asymmetry. C_Q is the size of eQVzz/h, for ¹⁹⁷Au, which has spin 3/2 and Q = +547 mb (Stone, IAEA, INDC(NDS)-0833, 2021). A site's number counts its element's sites in the structure's order. None is given as a value, since a gradient at Au didn't settle.", "At Au1, Vzz = +7.61 along c and η = 0.71, so ¹⁹⁷Au has C_Q = 101 MHz and its NQR line at 54.4 MHz. A coarser mesh of k-points changes it by 7%.", "The gradient at Au2 didn't settle, since its Vzz of about +0.62 changes by 0.28 on a coarser mesh of k-points.", "At Au3, Vzz = −6.88 along c and η = 0.04, so ¹⁹⁷Au has C_Q = 91.0 MHz and its NQR line at 45.5 MHz. A coarser mesh of k-points changes it by 16%.", "By Löwdin's projections, Au1's d orbitals hold 9.62 electrons, and dxy + dx²−y² − (dxz + dyz)/2 − dz² is −0.02, with z along the axis of Vzz; Au3's d orbitals hold 9.62 electrons, and dxy + dx²−y² − (dxz + dyz)/2 − dz² is +0.01, with z along the axis of Vzz. These counts move charge from anions to cations, so they compare only between sites with like neighbours, and to about 0.03 electron. A positive imbalance makes Vzz more positive, but uneven p orbitals, which aren't counted, often outweigh it.", "Vzz at other sites: Y1 +1.29, Y2 +1.00, Sn −3.53.", "At another element's site that isn't called unsure, a coarser mesh of k-points may change the gradient by up to a quarter, or by 0.04 × 10²¹ V/m² where it is small."]}, "run_times": {"this_property": ["r²SCAN single point with electric field gradients, 2 runs (12 atoms, 800 eV cutoff): 35 s (320 k-points) and 67 s (648 k-points) on 16 vCPUs.", "r²SCAN single point (12 atoms, 320 k-points): 9 s on 16 vCPUs (AMD EPYC).", "Together these used 30 vCPU-minutes."]}}